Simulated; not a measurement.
{"formula": "Cu", "space_group": "Fm-3m", "property": "relaxed structure and ground state", "method": {"name": "PBE", "program": "dft", "in_general": "The crystal is relaxed with density functional theory in a plane-wave PAW code, using PBE, a GGA functional, with spin. DFT starts from a learned potential's guess (PET-MAD or PET-OMat) where that lies near the starting structure, and from the starting structure too where the guess goes far. A few collinear magnetic orders are tried wherever a moment survives, and the relaxation keeps the starting symmetry unless such an order lowers it. All this is at 0 K, for perfectly ordered crystals, without zero-point energy, spin–orbit coupling, a Hubbard U or long-range dispersion forces."}, "structure": {"cell": {"a": 3.629}, "sites": [["Cu", "4a", 0, 0, 0]], "relaxed_in": "PBE", "starting_structure": "a measured one from the Crystallography Open Database", "before_relaxation": {"space_group": "Fm-3m", "cell": {"a": 3.613}, "sites": [["Cu", "4a", 0, 0, 0]]}}, "values": {"volume_Å3_per_atom": 11.95, "density_g_per_cm3": 8.83, "formation_energy_eV_per_atom": 0.0, "band_gap_eV": 0.0, "magnetic_order": "none"}, "measured": ["Measured at 293 K: a = 3.613 Å (Suh et al., Journal of Materials Science, 1988; COD 9013014). The relaxed volume is 1.3% larger."], "notes_on_the_results": {"notes": ["Relaxed Cu: space group Fm-3m, 1 atom in the primitive cell, 11.95 Å³ per atom, 8.83 g/cm³", "Neighbours: Cu has 12 Cu at 2.57 Å [cuboctahedron].", "Formation energy: 0.000 eV per atom, from fcc Cu (space group Fm-3m).", "Magnetism: no moments. No lower state came from starting with parallel spins.", "Band gap (PBE): none, so it is a metal. The density of states at the Fermi level, averaged over about 0.1 eV, is 0.31 per eV per atom."]}, "run_times": {"this_calculation": ["PBE single point, 3 runs (1 atom): from 1 s (9×9×9 k-mesh, spin-polarised) to 1 s (16×16×16 k-mesh, light settings) on 4 vCPUs (AMD EPYC), summing to 3 s.", "PBE relaxation, 2 runs (1 atom): 3 s (20×20×20 k-mesh, 5 steps) and 4 s (26×26×26 k-mesh, 4 steps) on 4 vCPUs (AMD EPYC).", "PBE single point with band energies (1 atom, 15×15×15 k-mesh, bands at 467 k-points): 1 s on 4 vCPUs (AMD EPYC).", "Together these used 44 vCPU-seconds."]}}